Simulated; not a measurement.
{"material": "amorphous Ta₀.₇La₀.₃O₂.₂ on monolayer MoSe₂", "family": "amorphous insulators on monolayer channels", "design": {"channel": "MoSe2", "host": "Ta", "guest": "La", "share": 0.3, "nitrogen": 0}, "what": "one cell of amorphous Ta₀.₇La₀.₃O₂.₂", "formula": "La9Ta21O66", "method": "Quenched from the melt with the learned potential PET-MAD, which also gave the vibrations, and relaxed with its cell in r²SCAN (our DFT code). The gap with vibrations is from one snapshot, so its difference from the gap at rest is noisy. A gap is at Γ. It passes over one filled level for every 20 anions, and up to as many empty ones that are spread over fewer than ten atoms. The optical permittivity is from r²SCAN in VASP.", "check_against_measurements": {"summary": "This method failed its check, against 20 barriers for holes by photoemission on MoS₂ and WS₂ of one or more layers. A change of insulator was 1.31 eV off (root mean square), where 0.5 was allowed and predicting no change gives 1.28. The values were 1.0 eV off, and the worst, one each of TiO₂ and ZnO, 2.5 eV. Three changes of channel on silica were 0.95 eV off, against 0.57. Six conduction edges by internal photoemission were from 0.4 eV too low to 1.4 eV too high. These figures are from before hydrogen was tethered to the anions in the melt. The channel's gap, which the barrier for electrons subtracts, is unchecked, as are the density, the permittivity and the bonds.", "properties": {}}, "caveats": ["By our own rule, a cell is partly crystallised if its cations' strongest Bragg peak is over half a perfect crystal's. Glassy ones have 0.15 to 0.4 of it, and some lie between.", "The hybrid's gaps of these glasses can miss those of real films by about 2 eV either way. Silica's is 9.9 eV against a measured 8.9 (Afanas'ev and Stesmans, 2000)."], "quench_ps": 13.8, "partly_crystallised": false, "density_g_cm3": 7.472, "optical_permittivity_zz": 4.165, "gap_ev": {"r2scan": 4.017, "hse06": 5.103, "dielectric_dependent_pbe0": 5.778, "dielectric_dependent_pbe0_with_vibrations": 5.411}, "cations": {"La": {"anions_around": 7.889, "median_bond_angstrom": 2.524}, "Ta": {"anions_around": 5.81, "median_bond_angstrom": 1.973}}, "largest_force_left_ev_angstrom": 0.029, "structure_from_learned_potential": {"lattice_angstrom": [[11.112, 0.0, 0.0], [0.0, 11.112, 0.0], [0.0, 0.0, 11.112]], "sites_fractional": [["O", 0.9685, 0.816, 0.2133], ["La", 0.9552, 0.2335, 0.4315], ["O", 0.7849, 0.4453, 0.1061], ["O", 0.2074, 0.9071, 0.7868], ["Ta", 0.2861, 0.2817, 0.5523], ["O", 0.2875, 0.9327, 0.2144], ["O", 0.7136, 0.3424, 0.7348], ["Ta", 0.9431, 0.7013, 0.6977], ["O", 0.9381, 0.541, 0.72], ["O", 0.9993, 0.5851, 0.1892], ["O", 0.7112, 0.1352, 0.463], ["O", 0.7855, 0.7463, 0.7541], ["O", 0.271, 0.398, 0.976], ["O", 0.6604, 0.9459, 0.1087], ["La", 0.8919, 0.709, 0.0243], ["Ta", 0.6497, 0.8421, 0.7149], ["O", 0.0949, 0.0943, 0.2537], ["O", 0.1162, 0.2444, 0.0782], ["Ta", 0.1684, 0.516, 0.9176], ["O", 0.9838, 0.0225, 0.4623], ["O", 0.4013, 0.8705, 0.9759], ["O", 0.1778, 0.2495, 0.412], ["Ta", 0.0782, 0.6964, 0.2931], ["Ta", 0.0472, 0.9303, 0.8598], ["Ta", 0.0022, 0.971, 0.3026], ["O", 0.5317, 0.967, 0.3393], ["O", 0.008, 0.3482, 0.2572], ["O", 0.4808, 0.8693, 0.7161], ["O", 0.1105, 0.8455, 0.3822], ["O", 0.8007, 0.3724, 0.3648], ["O", 0.8878, 0.9379, 0.9567], ["O", 0.0967, 0.3549, 0.835], ["Ta", 0.3897, 0.8842, 0.3476], ["La", 0.1468, 0.937, 0.5791], ["O", 0.1654, 0.4108, 0.5858], ["Ta", 0.8807, 0.4589, 0.2402], ["O", 0.6372, 0.8515, 0.8925], ["O", 0.6836, 0.689, 0.101], ["Ta", 0.487, 0.604, 0.5409], ["O", 0.0106, 0.5244, 0.9707], ["O", 0.4203, 0.257, 0.4605], ["O", 0.1166, 0.5924, 0.4206], ["O", 0.5628, 0.2052, 0.6722], ["O", 0.3328, 0.1682, 0.9184], ["Ta", 0.7359, 0.7066, 0.4247], ["O", 0.0802, 0.1028, 0.8724], ["O", 0.7307, 0.8579, 0.3603], ["O", 0.863, 0.7159, 0.533], ["Ta", 0.6262, 0.5274, 0.0144], ["Ta", 0.6875, 0.0417, 0.3221], ["Ta", 0.1761, 0.2345, 0.9264], ["O", 0.6188, 0.7346, 0.5706], ["O", 0.4157, 0.7265, 0.4017], ["O", 0.0137, 0.745, 0.8572], ["O", 0.8502, 0.0471, 0.2649], ["La", 0.3943, 0.5684, 0.2475], ["Ta", 0.1949, 0.2721, 0.2366], ["O", 0.2494, 0.1412, 0.6349], ["La", 0.4947, 0.2351, 0.0576], ["O", 0.2141, 0.5645, 0.7606], ["Ta", 0.742, 0.0495, 0.9685], ["La", 0.8808, 0.385, 0.8597], ["O", 0.3406, 0.2067, 0.1947], ["O", 0.5735, 0.4429, 0.5612], ["Ta", 0.5423, 0.3886, 0.7256], ["La", 0.4187, 0.068, 0.7581], ["O", 0.3533, 0.5071, 0.4765], ["La", 0.3613, 0.7222, 0.8104], ["Ta", 0.7369, 0.1702, 0.6677], ["Ta", 0.571, 0.8102, 0.0512], ["O", 0.8001, 0.128, 0.8168], ["O", 0.5006, 0.5683, 0.718], ["O", 0.1339, 0.8857, 0.0212], ["O", 0.2452, 0.4295, 0.2353], ["Ta", 0.2738, 0.8252, 0.0822], ["O", 0.6975, 0.9892, 0.6605], ["O", 0.3308, 0.9548, 0.481], ["Ta", 0.2024, 0.5751, 0.5749], ["O", 0.7782, 0.1815, 0.048], ["O", 0.4511, 0.7739, 0.1733], ["O", 0.8808, 0.2376, 0.6186], ["O", 0.8221, 0.609, 0.3181], ["La", 0.5944, 0.3337, 0.3776], ["O", 0.5458, 0.442, 0.1534], ["O", 0.9762, 0.9135, 0.7088], ["O", 0.5944, 0.5908, 0.3951], ["O", 0.5546, 0.4036, 0.9063], ["O", 0.0989, 0.7136, 0.6144], ["O", 0.2461, 0.6608, 0.988], ["O", 0.6173, 0.1692, 0.2395], ["O", 0.3809, 0.3397, 0.6991], ["O", 0.5792, 0.0944, 0.9203], ["O", 0.7553, 0.5541, 0.9111], ["O", 0.5086, 0.6446, 0.971], ["O", 0.2238, 0.704, 0.2121], ["O", 0.3364, 0.6867, 0.6034]]}, "structure_after_r2scan": {"lattice_angstrom": [[11.408, -0.113, -0.565], [-0.113, 10.272, -0.088], [-0.565, -0.088, 11.611]], "sites_fractional": [["O", 0.0023, 0.8222, 0.1763], ["La", 0.9927, 0.2691, 0.4912], ["O", 0.7249, 0.4295, 0.1816], ["O", 0.2347, 0.9248, 0.7698], ["Ta", 0.3115, 0.2839, 0.5219], ["O", 0.3498, 0.9741, 0.184], ["O", 0.7305, 0.3569, 0.7242], ["Ta", 0.9483, 0.7131, 0.7029], ["O", 0.9823, 0.5483, 0.7596], ["O", 0.9655, 0.5811, 0.196], ["O", 0.7151, 0.1425, 0.4844], ["O", 0.8024, 0.7444, 0.7759], ["O", 0.2536, 0.4395, 0.9657], ["O", 0.6382, 0.9549, 0.101], ["La", 0.8772, 0.7174, 0.009], ["Ta", 0.6485, 0.8251, 0.7265], ["O", 0.0855, 0.1001, 0.2219], ["O", 0.0577, 0.2807, 0.0594], ["Ta", 0.1265, 0.5516, 0.8848], ["O", 0.0231, 0.051, 0.4397], ["O", 0.4115, 0.8793, 0.9706], ["O", 0.1942, 0.2704, 0.3819], ["Ta", 0.0967, 0.6775, 0.2699], ["Ta", 0.0966, 0.9444, 0.8376], ["Ta", 0.9975, 0.9752, 0.2843], ["O", 0.5523, 0.9255, 0.3511], ["O", 0.9815, 0.3378, 0.2774], ["O", 0.4913, 0.8853, 0.7208], ["O", 0.0795, 0.8287, 0.372], ["O", 0.8194, 0.3922, 0.4129], ["O", 0.8444, 0.9376, 0.9843], ["O", 0.092, 0.3628, 0.8423], ["Ta", 0.3994, 0.8568, 0.3193], ["La", 0.1675, 0.923, 0.5484], ["O", 0.1585, 0.3931, 0.577], ["Ta", 0.8598, 0.4677, 0.2734], ["O", 0.6229, 0.8028, 0.8946], ["O", 0.6839, 0.6724, 0.1038], ["Ta", 0.4799, 0.6031, 0.5285], ["O", 0.0138, 0.5433, 0.9868], ["O", 0.4318, 0.2488, 0.4354], ["O", 0.1257, 0.5939, 0.4142], ["O", 0.576, 0.1951, 0.6778], ["O", 0.3189, 0.1678, 0.9299], ["Ta", 0.7371, 0.6971, 0.4518], ["O", 0.0805, 0.1215, 0.8699], ["O", 0.7629, 0.873, 0.4332], ["O", 0.8428, 0.6482, 0.5725], ["Ta", 0.6228, 0.4894, 0.0297], ["Ta", 0.6967, 0.0309, 0.3548], ["Ta", 0.182, 0.2621, 0.9603], ["O", 0.6153, 0.7361, 0.5769], ["O", 0.4102, 0.6908, 0.3883], ["O", 0.0453, 0.7554, 0.8623], ["O", 0.8357, 0.0261, 0.2723], ["La", 0.3509, 0.5283, 0.1354], ["Ta", 0.1369, 0.2987, 0.223], ["O", 0.2653, 0.1294, 0.5944], ["La", 0.4641, 0.1526, 0.0945], ["O", 0.2197, 0.5776, 0.747], ["Ta", 0.7335, 0.0692, 0.9821], ["La", 0.8908, 0.3436, 0.8981], ["O", 0.2734, 0.2692, 0.1345], ["O", 0.5654, 0.4417, 0.555], ["Ta", 0.5615, 0.3889, 0.7209], ["La", 0.4143, 0.095, 0.7682], ["O", 0.3421, 0.4833, 0.5039], ["La", 0.3837, 0.7124, 0.8082], ["Ta", 0.7456, 0.1649, 0.6737], ["Ta", 0.57, 0.7947, 0.0495], ["O", 0.7832, 0.1362, 0.8356], ["O", 0.5146, 0.5808, 0.7111], ["O", 0.1595, 0.9289, 0.0033], ["O", 0.175, 0.4849, 0.2202], ["Ta", 0.2881, 0.8442, 0.0674], ["O", 0.7161, 0.9725, 0.6743], ["O", 0.3152, 0.9352, 0.4212], ["Ta", 0.1995, 0.5743, 0.5742], ["O", 0.7949, 0.2154, 0.0517], ["O", 0.4517, 0.7544, 0.1594], ["O", 0.8975, 0.2156, 0.6485], ["O", 0.8248, 0.6384, 0.3359], ["La", 0.6087, 0.3458, 0.3758], ["O", 0.513, 0.39, 0.1222], ["O", 0.9924, 0.9093, 0.7005], ["O", 0.6013, 0.5881, 0.4004], ["O", 0.5665, 0.3927, 0.887], ["O", 0.0821, 0.7065, 0.6043], ["O", 0.2492, 0.6802, 0.9792], ["O", 0.6146, 0.1557, 0.2629], ["O", 0.3994, 0.3257, 0.682], ["O", 0.5683, 0.1065, 0.932], ["O", 0.7684, 0.5051, 0.9646], ["O", 0.4968, 0.6083, 0.9834], ["O", 0.2402, 0.7466, 0.2102], ["O", 0.3331, 0.7001, 0.5921]]}, "run_times": ["r²SCAN and HSE06 on the channel in our DFT code, 2 runs (3 to 12 atoms): 10 to 58 s each on 16 vCPUs (AMD EPYC).", "melt, quench and vibrations of the glass with PET-MAD, 6 runs (96 atoms): 793 to 2,011 s each on 4 vCPUs (AMD EPYC, Intel Xeon).", "r²SCAN relaxation of the glass in our DFT code, 6 runs (96 atoms): 142 to 574 s each on 16 vCPUs (AMD EPYC, Intel Xeon).", "levels of the glass in our DFT code, once with HSE06 and twice with dielectric-dependent PBE0, 6 runs (96 atoms): 222 to 411 s each on 16 vCPUs (AMD EPYC, Intel Xeon).", "melt and quench of the film with PET-MAD, 16 runs (127 atoms): 1,519 to 6,025 s each on 4 vCPUs (AMD EPYC).", "relaxation of the sheet on the film with PET-MAD and D3, 16 runs (163 atoms): 392 to 1,162 s each on 4 vCPUs (AMD EPYC).", "r²SCAN+rVV10 relaxation of the stack in our DFT code, 16 runs (163 atoms): 99 to 319 s each on 16 vCPUs (AMD EPYC, Intel Xeon)."]}